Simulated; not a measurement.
{"formula": "Eu2W3O12", "space_group": "C2/c", "property": "relaxed structure and ground state", "method": {"name": "revPBE+D3", "program": "dft", "in_general": "The crystal is relaxed with density functional theory in a plane-wave PAW code, using revPBE+D3, with spin. That is revPBE, a GGA functional, with the D3(BJ) correction for dispersion forces. DFT starts from a learned potential's guess (PET-MAD or PET-OMat) where that lies near the starting structure, and from the starting structure too where the guess goes far. A few collinear magnetic orders are tried wherever a moment survives, and the relaxation keeps the starting symmetry unless such an order lowers it. All this is at 0 K, for perfectly ordered crystals, without zero-point energy, spin–orbit coupling or a Hubbard U.", "caveats": ["The ground state's runs didn't search the filling of the open d or f shell, so a state of lower energy, perhaps with a gap, may have been missed."]}, "notes": ["Eu's 4f electrons are in the valence. Functionals often place such levels poorly, and we haven't tested revPBE+D3 on them."], "caution": "Some of these results are doubtful; see the notes after them.", "values": {"volume_Å3_per_atom": 14.33, "density_g_per_cm3": 7.14, "formation_energy_eV_per_atom": -2.35, "band_gap_eV": 0.0, "magnetic_order": "ferromagnetic", "net_spin_moment_μB_per_formula_unit": 12.0, "largest_atomic_spin_moment_μB": 6.0}, "structure": {"cell": {"a": 7.721, "b": 11.598, "c": 11.576, "beta": 109.92}, "sites": [["Eu", "8f", 0.1651, 0.1235, 0.0948], ["W", "4e", 0, 0.8707, 0.25], ["W", "8f", 0.1451, 0.393, 0.5515], ["O", "8f", 0.0514, 0.2852, 0.4407], ["O", "8f", 0.056, 0.4637, 0.9199], ["O", "8f", 0.1235, 0.2098, 0.8884], ["O", "8f", 0.1373, 0.0467, 0.4591], ["O", "8f", 0.1704, 0.0415, 0.7226], ["O", "8f", 0.2311, 0.3191, 0.696]], "relaxed_in": "revPBE+D3", "starting_structure": "a measured one from the Crystallography Open Database", "before_relaxation": {"space_group": "C2/c", "cell": {"a": 7.676, "b": 11.463, "c": 11.396, "beta": 109.63}, "sites": [["Eu", "8f", 0.1662, 0.1232, 0.0934], ["W", "4e", 0, 0.8682, 0.25], ["W", "8f", 0.1452, 0.3935, 0.5507], ["O", "8f", 0.052, 0.286, 0.442], ["O", "8f", 0.053, 0.459, 0.923], ["O", "8f", 0.132, 0.208, 0.888], ["O", "8f", 0.141, 0.05, 0.462], ["O", "8f", 0.161, 0.045, 0.721], ["O", "8f", 0.222, 0.32, 0.695]]}}, "measured": ["Measured at an unlisted temperature: a = 7.676 Å, b = 11.463 Å, c = 11.396 Å and β = 109.63° (Templeton and Zalkin, Acta Crystallographica 16, 762, 1963; COD 2310499). The relaxed volume is 3.2% larger. In the measured cell, the relaxed fractional coordinates put every atom within 0.08 Å of its measured place."], "notes_on_the_results": {"notes": ["Relaxed Eu₂W₃O₁₂: space group C2/c, 34 atoms in the primitive cell, 14.33 Å³ per atom, 7.14 g/cm³", "Neighbours: Eu has 8 O at 2.37 to 2.51 Å [EuO₈ triangular dodecahedron]. W1 has 4 O (2 at 1.78 and 2 at 1.82 Å) [WO₄ tetrahedron, angles 105 to 118°]. W2 has 5 O (4 at 1.76 to 1.88 and 1 at 2.20 Å). O1, O5 and O6 have 1 W at 1.76 to 1.79 Å and 1 Eu at 2.37 to 2.45 Å. O2 has 2 W at 1.88 and 2.20 Å (107° apart) and 1 Eu at 2.44 Å. O3 and O4 have 1 W at 1.82 to 1.86 Å and 2 Eu at 2.38 to 2.51 Å. The shortest W–W distance is 3.28 Å, Eu–W 3.72 Å and Eu–Eu 3.96 Å.", "Formation energy: −2.350 eV per atom, from bcc Eu (space group Im-3m, antiferromagnetic in revPBE+D3), bcc W (space group Im-3m) and O₂ molecules.", "D3's coefficients for W aren't steady in this crystal. As its lengths go from 85% to 102%, their change moves D3's energy by 22 meV per atom, by the program s-dftd3. In our tests of HSE06+D3, crystals in which it moved by over 8 meV per atom typically came out 2% larger in volume than in r²SCAN+rVV10, and others 3% smaller. So this cell and its energy may be false.", "A moment of about 6 μB marks Eu as trivalent, or nearly so. The real trivalent ion has no moment in its ground state, since its orbital moment, which is left out here, cancels its spin. Functionals also tend to put its one empty majority-spin 4f level too low, which can make a gap far too narrow.", "Magnetism: undecided, since the lowest states are too close to rank with confidence. One has opposed spins and no net moment, and the results here are for another, which is ferromagnetic, with a net moment of 12.00 μB per formula unit (μ₀M = 0.574 T). The moments within atomic spheres, whose radii are about 0.4 of each atom's shortest bond and so grow with it, are Eu 6.00, O4 −0.05, O6 −0.03 μB.", "This is the lowest state found from 14 collinear starts. On the structure relaxed from parallel spins, rougher runs with fewer k-points give the states these energies in meV per Eu, by the share of Eu–Eu pairs that are opposed: parallel, 0; none at 3.96 Å, all at 4.13 Å and none at 5.07 Å, +3.7; none at 3.96 Å, none at 4.13 Å and all at 5.07 Å, +5.0; all at 3.96 Å, none at 4.13 Å and none at 5.07 Å, +5.2. With the full k-points, and relaxed only where that promised a gain, the best other state lies 3.7 meV per Eu higher. The list leaves out further states, from +6.0 up.", "Band gap (revPBE+D3): none, or under 0.05 eV. Its Fermi level lies about 0.2 eV below a gap of about 3.3 eV, with 4 holes between them for every 34 atoms. The density of states at the Fermi level, averaged over about 0.1 eV, is 0.73 per eV per atom. Its spin polarisation is 100%, in favour of the majority spin. It is a half-metal: the minority spin has a gap of 3.79 eV, with the Fermi level 0.38 eV above the gap's lower edge."], "on_the_method": {"caveats": ["A moment of about 6 μB marks Eu as trivalent, or nearly so. The real trivalent ion has no moment in its ground state, since its orbital moment, which is left out here, cancels its spin. Functionals also tend to put its one empty majority-spin 4f level too low, which can make a gap far too narrow.", "D3's coefficients for W aren't steady in this crystal. As its lengths go from 85% to 102%, their change moves D3's energy by 22 meV per atom, by the program s-dftd3. In our tests of HSE06+D3, crystals in which it moved by over 8 meV per atom typically came out 2% larger in volume than in r²SCAN+rVV10, and others 3% smaller. So this cell and its energy may be false.", "D3's coefficients change steeply with this crystal's size, which may have given it a false cell, energy, modulus or magnetic order."]}}, "run_times": {"this_calculation": ["The learned potential PET-OMat, first guess at the structure, which DFT may not use (34 atoms): 14 s on 4 vCPUs (Intel Xeon).", "revPBE+D3 single point (34 atoms, 18 k-points, spin-polarised): 51 s on 4 vCPUs (AMD EPYC).", "revPBE+D3 single point, 18 runs (spin-polarised): from 16 s (34 atoms, 45 k-points, light settings) to 5.1 min (68 atoms, 120 k-points) on 16 vCPUs, summing to 24 min.", "revPBE+D3 relaxation (34 atoms, 96 k-points, spin-polarised, 17 steps): 11 min on 16 vCPUs (AMD EPYC).", "revPBE+D3 single point with band energies, 2 runs (34 atoms, 240 k-points, spin-polarised): 2.5 min (bands at 34 k-points) and 2.8 min (bands at 148 k-points) on 16 vCPUs (AMD EPYC).", "s-dftd3, D3 dispersion energies at several volumes (34 atoms): 1 s on 4 vCPUs (AMD EPYC).", "Together these used 11 vCPU-hours."]}}